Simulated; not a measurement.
{"formula": "Rb3PuV2O8", "space_group": "P-3m1", "property": "refractive index and optical absorption", "method": {"name": "r²SCAN by independent particles, moved to HSE06's gap, without excitons, local fields, phonons or spin–orbit coupling", "program": "dft", "known_error": "We have no test on magnets, and in our tests on 54 other crystals with direct gaps over 1.2 eV, it missed the refractive index measured below the gap by 3% on average."}, "notes": ["Spin–orbit coupling, which is left out, splits a partly filled f shell, and may change the gap and this spectrum markedly.", "The onsets share the error of HSE06's gap. We have no test on such magnets, and in our tests on four magnetic dioxides of actinides HSE06 missed the measured gap by 0.3 eV on average.", "The remaining notes are on the crystal's structure and ground state.", "A partly filled 5f shell has several states in r²SCAN, and a calculation can end in one that is up to 0.1 eV per atom above the lowest, with another gap and another ranking of the magnetic orders.", "r²SCAN puts the filled 5f levels of plutonium too high and the empty ones too low, so the real gap may be much wider than r²SCAN's, as it was by 1.5 to 2 eV in our tests of three dioxides.", "The ground state's two gaps alone don't show whether spin–orbit coupling has inverted the bands.", "With spin–orbit coupling a gap in r²SCAN is usually too narrow, unless the bands are inverted, so it needn't be nearer the real one than the gap without.", "r²SCAN can choose the wrong magnetic order, or give one to a crystal that really has none."], "caution": "Some of these results are doubtful; see the notes after them.", "values": {"refractive_index_at_long_wavelengths": 1.93, "electronic_permittivity": 3.74, "refractive_index_at_589_nm": 2.07, "refractive_index_at_589_nm_by_polarisation": {"across c": 2.09, "along c": 2.01}, "birefringence_at_long_wavelengths": 0.013, "birefringence_at_589_nm": 0.09, "abbe_number": null, "onset_of_direct_absorption_at_1_per_μm_eV": 2.48, "onset_above_band_gap_eV": 0.11, "onset_of_direct_absorption_at_10_per_μm_eV": 2.83, "direct_absorption_at_589_nm_per_μm": 0, "efficiency_of_an_ideal_solar_cell_0.5_μm_thick_by_direct_absorption_percent": 12.2}, "structure": {"cell": {"a": 6.054, "c": 7.922}, "sites": [["Rb", "1a", 0, 0, 0], ["Rb", "2d", "1/3", "2/3", 0.3033], ["Pu", "1b", 0, 0, 0.5], ["V", "2d", "1/3", "2/3", 0.7524], ["O", "2d", "1/3", "2/3", 0.9604], ["O", "6i", 0.1772, 0.8228, 0.6768]], "relaxed_in": "r²SCAN", "starting_structure": "a calculated one from the Alexandria database"}, "ground_state": {"method": "r²SCAN", "program": "dft", "energy_above_hull_meV_per_atom": 7, "magnetic_order": "ferromagnetic", "kind_of_order_is_decided_in_this_method": false}, "notes_on_the_results": {"notes": ["Every transition is moved up by 1.61 eV, which makes the least direct gap 2.48 eV, as in HSE06. The band gap in HSE06 is 2.37 eV, and without phonons nothing is absorbed between the two.", "The transition across r²SCAN's least direct gap, at Γ, is weak: its Kane energy 2|p|²/m is 0.17 eV, as a mean over polarisations (0.25 across c and 0.01 along c). Several states lie at each end, and the Kane energy is summed over those at one end. No transition at that point up to 3.0 eV higher has a mean Kane energy of 1 eV.", "Some polarisation reaches 1 per μm at 2.48 eV, and at 2.67 eV all of them do, a spread of 0.20 eV. By axis, it is first reached at 2.48 eV across c and 2.65 eV along c.", "Up to 9 eV, the mean ε₂, smoothed by 0.1 eV, has 5 peaks, of which the lowest in energy and the most prominent are 1.8 at 3.4 eV, 3.7 at 6.2 eV, 3.2 at 7.1 eV and 4.8 at 8.8 eV.", "The mean index rises by 0.2906 from 656 to 486 nm, for an Abbe number of 3.7, which doesn't count, since the crystal absorbs at or near those wavelengths.", "Sunlight (AM1.5G) offers 7.9 mA/cm² above the band gap of 2.37 eV, of which a film 500 nm thick on a mirror, with no reflection at its front, absorbs 6.4 by direct transitions. With only the radiative loss of a perfect absorber with that gap, a film's efficiency would be 12.2%. That is as uncertain as the absorption near the edge.", "The shift exceeds the gap that it corrects, so the strength of the absorption near the edge is uncertain. Where that absorption is strong, the index is uncertain too, even at long wavelengths. In a magnet one shift for all transitions is crude, and those within an ion's own shell, which colour many such crystals, are missing. Its magnetic order, with its orbitals, has less symmetry than the given structure, and so adds to any difference between polarisations. Domains, or warmth, would average that part out. With Pu, spin–orbit coupling could lower the edge by anything from almost nothing to about 1.2 eV, and no value from this spectrum is corrected for that. If p, d or f levels of Pu form a band edge, spin–orbit coupling mixes them, which can brighten a weak or forbidden transition, though not one that parity forbids, and can shrink the spread between polarisations. r²SCAN misplaces the f levels of Pu, so the transitions from or to them are unreliable.", "The order of its spins splits polarisations that the given structure makes alike, so the spread of the onsets is unsure, and the birefringence may owe something to that order.", "The remaining notes are on the crystal's structure and ground state.", "The ground state's moments on plutonium are the spins alone, without the orbital moments that spin–orbit coupling brings. The real moments on plutonium, and their order, may be quite different, or they may vanish.", "The magnetic order is undecided, since an order that lay near or below parallel spins in rougher runs has no final run on this structure.", "A distortion to a lower symmetry strains the crystal by up to 0.3% and shifts atoms by up to 0.01 Å, which is averaged out in the structure that is given."]}, "run_times": {"this_property": ["HSE06 single point with band energies, 2 runs (14 atoms, 36 k-points, bands at 3 k-points, spin-polarised): 2.2 to 8.2 min each on 16 vCPUs.", "PBEsol+U single point, 2 runs (14 atoms, 16 k-points, spin-polarised): 12 to 25 s each on 4 vCPUs (Intel Xeon).", "PBEsol+U search for the lowest filling of the orbitals (14 atoms, 16 k-points, spin-polarised, light settings): 2.3 min on 4 vCPUs (Intel Xeon).", "r²SCAN single point with independent-particle optics, 2 runs (14 atoms, 144 k-points, spin-polarised): 90 s (1 k-point for the optics, 42 empty bands) and 4.1 min (73 empty bands, k·p interpolation between the k-points) on 16 vCPUs.", "Together these used 4.5 vCPU-hours."]}}